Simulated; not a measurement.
{"formula": "PdAu2F8", "space_group": "C2/m", "property": "Mössbauer parameters", "of": {"nucleus": "197Au"}, "method": {"name": "r²SCAN+rVV10", "program": "dft", "known_error": "Those of linear gold(I) were 11 to 38% too small, and those of square-planar gold(III) up to 1.9 mm/s off, most of all where the measured one is near zero. These runs use the DFT code's usual PAW data, as the ground state did."}, "notes": ["The hyperfine field rests on the calculated magnetic order, leaves out its orbital and dipolar parts, which can be as large, and isn't given as a value. It has hardly been tested at this nucleus, and may be several times off.", "Spin–orbit coupling is left out, which can move the gradients at and beside Au. In our tests it moved some heavy elements' by next to nothing, and Bi's in Bi₂Se₃ by over half.", "The gradients are those of the magnetic state, whose order, uneven filling of the orbitals or slight distortion can give a site a gradient or an asymmetry that the structure's symmetry forbids.", "Where the asymmetry is near 1, the signs and Vzz's axis say little.", "The line was fitted to shifts from −1.47 to +2.45 mm/s, so one outside that range may be further off.", "The remaining notes are on the crystal's structure and ground state.", "Without a U, the gap in r²SCAN+rVV10 of a compound with moments on an open d shell can be several times too narrow.", "With spin–orbit coupling a gap in r²SCAN+rVV10 is usually too narrow, so it needn't be nearer the real one than the gap without.", "r²SCAN+rVV10 can choose the wrong magnetic order, or give one to a crystal that really has none."], "structure": {"cell": {"a": 8.854, "b": 7.364, "c": 4.887, "beta": 102.06}, "sites": [["Pd", "2a", 0, 0, 0], ["Au", "4i", 0.3162, 0, 0.5328], ["F", "4i", 0.1862, 0, 0.8287], ["F", "4i", 0.4495, 0, 0.2399], ["F", "8j", 0.1115, 0.171, 0.2682]], "relaxed_in": "r²SCAN+rVV10", "starting_structure": "a calculated one from the Alexandria database"}, "values": {"sites": {"Au": {"isomer_shift_mm_per_s": null, "quadrupole_splitting_mm_per_s": 3.05, "Vzz_1e21_V_per_m2": 24.9, "asymmetry": 1.0, "contact_hyperfine_field_T": null}}}, "ground_state": {"method": "r²SCAN+rVV10", "program": "dft", "energy_above_hull_meV_per_atom": null, "magnetic_order": "antiferromagnetic"}, "notes_on_the_results": {"notes": ["The parameters are for atoms at rest. Velocities are for the γ ray of 77.3 keV. The splitting has the sign of eQVzz, for the ground level's tabulated quadrupole moment Q of +547 mb (Stone, IAEA, INDC(NDS)-0833, 2021).", "At Au the isomer shift comes out as −5.52 mm/s.", "At Au the asymmetry is so near 1 that the quadrupole splitting and Vzz have no sign.", "At Au the calculation gives a contact hyperfine field of size 72.8 T.", "By Löwdin's projections in the DFT code, Au's d orbitals hold 9.15 electrons, and dxy + dx²−y² − (dxz + dyz)/2 − dz² is +0.46, with z along the axis of Vzz. These counts move charge from anions to cations, so they compare only between sites with like neighbours, and to about 0.03 electron. A positive imbalance makes Vzz more positive, but uneven p orbitals, which aren't counted, often outweigh it.", "The isomer shift is against a source in Pt, from the density at the nucleus by a straight line that is fitted to the measured shifts of 12 sites. It misses those by nearly a fifth of their range, so the shift isn't given as a value.", "The remaining notes are on the crystal's structure and ground state.", "Against the structure on which the magnetic orders were first compared, the lowest one's relaxation shifts atoms by up to 0.11 Å.", "We don't give the energy above the hull, which is in doubt."]}, "run_times": {"this_property": ["r²SCAN+rVV10 single point with electric field gradients (11 atoms, 256 k-points, spin-polarised): 4.3 min on 4 vCPUs (Intel Xeon).", "r²SCAN+rVV10 single point (11 atoms, 256 k-points, spin-polarised): 43 s on 16 vCPUs (AMD EPYC).", "Together these used 29 vCPU-minutes."]}}